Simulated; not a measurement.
{"formula": "Ni5CuGe3", "space_group": "P6_3/mcm", "property": "orbital make-up of the electronic states", "method": {"name": "r²SCAN, with Löwdin's projections of the states", "program": "our DFT code", "known_error": "In our tests on 61 crystals, our DFT code and VASP agreed within 0.05 eV on a centre and 1 point on a share nine times in ten, but another choice of orbitals often changes a share by 10 to 60% of itself, and typically moves a centre by 0.1 eV, or by 0.3 for an early metal's d and 0.7 for a metal's p."}, "notes": ["Our DFT code projects the states on free atoms' orbitals, made orthogonal by Löwdin's method, and our own script averages over energy, so counts and shares are approximate.", "A shell's centre is the mean energy of the middle 80% of its filled states, over all its element's atoms, and its marks are the means around their 10% and 90% points. Its count includes its share of the bonds, so a formally empty shell has one too.", "Energies are from the Fermi level, and states are counted down to −12 eV, or −17 for Ge 4s and Ge 4p. A shell may have gaps between its marks, so its centre is a mean and needn't be a level. Weight in a distant band can pull a mark far out, and the centre too.", "Densities of states are of both spins, and are converged to about 5%, except beside narrow peaks and in dips. Those at the Fermi level are averaged over about 0.1 eV, so beside a steep edge they take in its tail.", "The rest of the states lies in shells that aren't named, such as most elements' outer s, or in no orbital, as between the atoms. Most metals' empty p shells aren't projected on, so their neighbours' counts and shares take in part of that weight."], "values": {"filled_shells": {"Ni 3d": {"electrons_per_atom": 8.9, "centre_eV": -2.17, "lower_mark_eV": -4.2, "upper_mark_eV": -0.9}, "Cu 3d": {"electrons_per_atom": 9.7, "centre_eV": -3.4, "lower_mark_eV": -4.9, "upper_mark_eV": -2.0}, "Ge 4s": {"electrons_per_atom": 1.5, "centre_eV": -9.99, "lower_mark_eV": -12.0, "upper_mark_eV": -5.1}, "Ge 4p": {"electrons_per_atom": 3.2, "centre_eV": -4.74, "lower_mark_eV": -7.7, "upper_mark_eV": -1.6}}, "states_at_the_fermi_level_per_eV_per_atom": 0.44, "mean_states_per_eV_per_atom_in_ranges_from_the_fermi_level": {"−1.5 to 0 eV": 1.13, "−0.3 to 0 eV": 0.57, "0 to 0.3 eV": 0.33, "0 to 1.5 eV": 0.33}, "shares_at_the_fermi_level_percent": {"Ni 3d": 69, "Ge 4p": 19, "Ge 4s": 3, "Cu 3d": 2, "the rest": 7}, "states_at_the_fermi_level_per_eV_per_atom_of_its_element": {"Ni 3d": 0.54, "Cu 3d": 0.083, "Ge 4s": 0.04, "Ge 4p": 0.25}}, "structure": {"cell": {"a": 6.947, "c": 5.032}, "sites": [["Ni", "4d", "1/3", "2/3", 0], ["Ni", "6g", 0.3102, 0, 0.25], ["Cu", "2b", 0, 0, 0], ["Ge", "6g", 0.6423, 0, 0.25]], "relaxed_in": "r²SCAN", "starting_structure": "a calculated one from the Alexandria database"}, "ground_state": {"method": "r²SCAN", "program": "our DFT code", "energy_above_hull_meV_per_atom": 42, "magnetic_order": "none"}, "notes_on_the_results": {"notes": ["Within 1.5 eV of the Fermi level the density of states, per eV and atom and averaged over about 0.1 eV, is highest (2.93) at −1.40 eV. Within 1.5 eV of the Fermi level it is lowest (0.27) at +0.55 eV."]}, "run_times": {"this_property": ["Our DFT code, r²SCAN single point with density of states (18 atoms, 252 k-points, 1,573-point k-mesh for the density of states): 24 s on 16 vCPUs (AMD EPYC)."]}}